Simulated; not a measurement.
{"formula": "Ba2In5P5", "space_group": "Pnma", "property": "point defect", "of": {"defect": "P vacancy", "site": ["P", "4c", 0.3849, 0.25, 0.5116]}, "method": {"name": "HSE06 supercell at one k-point, with the atoms held where r²SCAN+rVV10 left them after a search in PBEsol, and corrected for its size", "program": "VASP 6.6.1, with our DFT code for the band gap and the permittivities, and pydefect 0.10.1 for the correction"}, "caution": "Some of these results are doubtful; see the notes after them.", "values": {"host_band_gap_eV": 0.86, "stable_charges": null, "transition_levels": [{"charges": "+1/-1", "above_valence_band_eV": null, "below_conduction_band_eV": null}]}, "structure": {"cell": {"a": 17.316, "b": 4.17, "c": 17.519}, "sites": [["Ba", "4c", 0.0196, 0.25, 0.1216], ["Ba", "4c", 0.0415, 0.25, 0.63], ["In", "4c", 0.1576, 0.25, 0.3102], ["In", "4c", 0.1717, 0.25, 0.9412], ["In", "4c", 0.2897, 0.25, 0.6258], ["In", "4c", 0.3134, 0.25, 0.2767], ["In", "4c", 0.3298, 0.25, 0.9725], ["P", "4c", 0.084, 0.25, 0.4412], ["P", "4c", 0.1046, 0.25, 0.8088], ["P", "4c", 0.3025, 0.25, 0.1249], ["P", "4c", 0.3849, 0.25, 0.5116], ["P", "4c", 0.3917, 0.25, 0.7353]], "relaxed_in": "r²SCAN+rVV10", "starting_structure": "a measured one from the Crystallography Open Database"}, "ground_state": {"method": "r²SCAN+rVV10", "program": "our DFT code", "energy_above_hull_meV_per_atom": 0, "magnetic_order": "none"}, "notes_on_the_results": {"notes": ["Charges from +3 to −1 were calculated, in a supercell of 144 atoms whose images lie 12.5 Å apart. There, at one mean-value k-point, away from Γ, VASP relaxed 17 defect structures with PBEsol, and then, with r²SCAN+rVV10, the best at each charge that the defect held. A relaxation stops, often at its first step in the second functional, once it is predicted to gain under 4 meV more in the first or 8 meV in the second, and that gain is counted. One that runs out of steps may have up to 50 meV left. The size correction (after Kumagai and Oba) uses a static permittivity of 18 to 22 by axis. Of three sites it is on the one that is lowest at a charge of +1, by 0.18 and 0.38 eV in PBEsol. Its other charges were started only there, and on another site its levels may differ. Of the five sites that P has, only three were calculated.", "VASP then ran HSE06 on two of the defect's structures and on the perfect cell, with the atoms held. Those are the states that were stable in r²SCAN or might become so, and the hybrid hasn't tested any other charge. The valence-band top is the perfect cell's highest level, moved by r²SCAN's step from its k-point to the true top, and the gap of 0.9 eV is HSE06's by our DFT code.", "As the Fermi level rises through the gap, the defect's charge seems to go from +1 to −1. (+1/−1) isn't settled: at a charge of 0, the search for a trapped electron found only one that has at most a quarter of its orbital on any one atom, and whose depth this method can't give. Such a carrier can still be a small polaron that one atom shares with its neighbours. By r²SCAN or r²SCAN+rVV10, with the self-interaction taken out, most that we examined had over two thirds of their orbital on seven atoms. Whatever that state's energy, the charges +1 and −1 cross 0.51 eV above the valence-band top and 0.35 eV below the conduction-band bottom, so the donor level is at least that deep. The charge of −1 may not be stable at all, since the state at a charge of 0 may lie lower.", "Counting from the valence-band top, the study from r²SCAN+rVV10's energies, in the same gap, has (+1/−1) unsettled at 0.45 eV. Not all of that study's levels are settled.", "At a charge of +1, its 3 nearest In (at first 2.61 Å away) move by up to 0.4 Å outwards and 0.3 Å inwards. At a charge of −1, its 3 nearest In (at first 2.61 Å away) move about 0.35 Å inwards.", "The study in r²SCAN has these doubts, which the hybrid hasn't tested. A separate search, for the crystal's doping limits, found this defect lower, with a formation energy at the valence-band top of 2.82 eV at a charge of −2 and 3.57 eV at −3, though perhaps on another site. So a stable charge or a level may be missing or wrong here.", "The remaining notes are on the crystal's structure and ground state.", "At its size, the gap in r²SCAN+rVV10 is typically 20 to 40% too narrow, by our tests, and can be under half the real one."], "on_the_method": {"known_error": "This sort of defect wasn't checked systematically, but donors' levels deeper than 0.1 eV were 0.3 eV from measured ones on average, and anion vacancies' 0.5 eV."}}, "run_times": {"this_property": ["Our DFT code, r²SCAN single point (48 atoms, 8 k-points): 37 s on 4 vCPUs (AMD EPYC).", "Our DFT code, r²SCAN single point (48 atoms, 40 k-points): 25 s on 16 vCPUs (AMD EPYC).", "Our DFT code, r²SCAN single point with band energies, 2 runs (48 atoms, 24 k-points): 30 s (bands at 5 k-points) and 77 s (bands at 68 k-points) on 16 vCPUs (AMD EPYC).", "Our DFT code, HSE06 single point with band energies (48 atoms, 5 k-points, bands at 1 k-point): 4.8 min on 32 vCPUs (AMD EPYC).", "Our DFT code, r²SCAN single point with band energies (48 atoms, 24 k-points, bands at 4 k-points): 43 s on 4 vCPUs (Intel Xeon 6975P-C).", "Our DFT code, r²SCAN DFPT Γ-point phonons, permittivity and Born charges with their ground state (48 atoms, 40 k-points, further k-points of its own for the field's response): 27 min on 16 vCPUs (AMD EPYC).", "pydefect, finite-size charge corrections, 35 runs: 2 to 9 s each on 4 vCPUs, summing to 2.0 min.", "Its runs, timed or not, include those on the perfect crystal, and the semilocal search for the defect's structures."]}}